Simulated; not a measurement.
{"formula": "Pb", "space_group": "Fm-3m", "property": "the elastic constants, and the bulk, shear and Young's moduli", "method": {"name": "small strains, starting from the crystal as relaxed in revPBE", "program": "our DFT code", "run_in": "revPBE", "as_run": ["Our DFT code strained the relaxed crystal, in revPBE."], "in_general": "The cell is strained slightly along each independent direction, its atoms are relaxed, and the elastic constants are read from the stresses, in the ground state's own method and magnetic order. The moduli are Hill's means for a dense polycrystal at 0 K. They say how a perfect crystal gives at first, and nothing of when it yields or breaks. Our DFT code, VASP or ABINIT gives the forces and stresses, and our own scripts fit the constants to them. Outside our DFT code they also relax the atoms, and they correct VASP's stress for its cutoff."}, "notes": ["Our DFT code strained the relaxed crystal, in revPBE."], "structure": {"cell": {"a": 5.088}, "sites": [["Pb", "4a", 0, 0, 0]], "relaxed_in": "revPBE", "starting_structure": "a measured one from the Crystallography Open Database"}, "values": {"bulk_modulus_in_GPa": 36, "shear_modulus_in_GPa": 10, "Young's_modulus_in_GPa": 29}, "notes_on_the_results": {"notes": ["Elastic constants in GPa (atoms relaxed under strains of about 2%): C₁₁ = 43.9, C₁₂ = 32.4, C₄₄ = 15.7.", "A polycrystal, by Hill's mean: bulk modulus 36.2 GPa, shear modulus 10.5 GPa, Young's modulus 28.7 GPa, Poisson's ratio 0.37."]}, "run_times": {"this_calculation": ["Our DFT code, revPBE relaxation in a fixed cell for the elastic constants, 2 runs (1 atom, 23×23×23 k-mesh, 1 step): 6 to 11 s each on 4 vCPUs."]}}